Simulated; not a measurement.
{"formula": "Li2PdBr5", "space_group": "Cmcm", "property": "band gap", "method": {"name": "HSE06, without phonons or spin–orbit coupling", "program": "dft", "known_error": "In our tests HSE06 closed several narrow gaps, of up to 0.3 eV, and an optical one of 0.75 eV. A zero can also be false where the real crystal has a lower symmetry."}, "notes": ["The calculation keeps the crystal's symmetry, so it could miss a gap that needs orbitals or charges to order, or atoms to pair."], "caution": "The crystal's structure or ground state is in some doubt; see the notes after the results.", "values": {"band_gap_eV": 0.0}, "structure": {"cell": {"a": 5.335, "b": 12.808, "c": 12.005}, "sites": [["Li", "8f", 0, 0.178, 0.0644], ["Pd", "4c", 0, 0.7994, 0.25], ["Br", "4c", 0, 0.2915, 0.25], ["Br", "8f", 0, 0.0614, 0.6104], ["Br", "8f", 0, 0.3334, 0.5958]], "relaxed_in": "r²SCAN+rVV10", "starting_structure": "a calculated one from the Alexandria database"}, "ground_state": {"method": "r²SCAN+rVV10", "program": "dft", "energy_above_hull_meV_per_atom": 34, "band_gap_eV": 0.0, "magnetic_order": "none"}, "notes_on_the_results": {"notes": ["The remaining notes are on the crystal's structure and ground state.", "In our runs, under 1% of the halogen-rich crystals that began from a measured structure were metals without moments. So the real crystal may distort, split its valences or take moments, and have a gap, though HSE06 seldom opened one in such a metal's own structure."]}, "run_times": {"this_property": ["HSE06 single point with band energies (16 atoms, 75 k-points, bands at 8 k-points): 28 s on 32 vCPUs (Intel Xeon).", "HSE06 single point (16 atoms, 75 k-points): 22 s on 32 vCPUs (Intel Xeon).", "Together these used 27 vCPU-minutes."]}}